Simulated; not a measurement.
{"formula": "LaRhPdGe2", "space_group": "P4/nmm", "property": "orbital make-up of the electronic states", "method": {"name": "r²SCAN, with Löwdin's projections of the states", "program": "our DFT code", "known_error": "In our tests on 61 crystals, our DFT code and VASP agreed within 0.05 eV on a centre and 1 point on a share nine times in ten, but another choice of orbitals often changes a share by 10 to 60% of itself, and typically moves a centre by 0.1 eV, or by 0.3 for an early metal's d and 0.7 for a metal's p."}, "notes": ["Our DFT code projects the states on free atoms' orbitals, made orthogonal by Löwdin's method, and our own script averages over energy, so counts and shares are approximate.", "A shell's centre is the mean energy of the middle 80% of its filled states, over all its element's atoms, and its marks are the means around their 10% and 90% points. Its count includes its share of the bonds, so a formally empty shell has one too.", "Energies are from the Fermi level, and states are counted down to −12 eV, or −17 for La 5d, Ge 4s and Ge 4p. A shell may have gaps between its marks, so its centre is a mean and needn't be a level. Weight in a distant band can pull a mark far out, and the centre too.", "Densities of states are of both spins, and are converged to about 5%, except beside narrow peaks and in dips. Those at the Fermi level are averaged over about 0.1 eV, so beside a steep edge they take in its tail.", "The rest of the states lies in shells that aren't named, such as most elements' outer s, or in no orbital, as between the atoms. Most metals' empty p shells aren't projected on, so their neighbours' counts and shares take in part of that weight.", "The d shell of La is wide enough to take in part of the neighbours' states, so its weight in the filled states and at the Fermi level can be too high.", "The f shell of La is empty in the free atom, so its count is mixed in from other states, and its weight in the filled states and at the Fermi level depends much on the projection."], "values": {"filled_shells": {"La 5d": {"electrons_per_atom": 2.1, "centre_eV": -2.54, "lower_mark_eV": -7.9, "upper_mark_eV": -0.3}, "La 4f": {"electrons_per_atom": 0.2, "centre_eV": -1.9, "lower_mark_eV": -5.2, "upper_mark_eV": -0.2}, "Rh 4d": {"electrons_per_atom": 8.3, "centre_eV": -2.69, "lower_mark_eV": -4.7, "upper_mark_eV": -1.1}, "Pd 4d": {"electrons_per_atom": 9.2, "centre_eV": -3.39, "lower_mark_eV": -4.7, "upper_mark_eV": -1.8}, "Ge 4s": {"electrons_per_atom": 1.4, "centre_eV": -8.92, "lower_mark_eV": -10.1, "upper_mark_eV": -4.2}, "Ge 4p": {"electrons_per_atom": 2.7, "centre_eV": -3.14, "lower_mark_eV": -5.6, "upper_mark_eV": -0.5}}, "states_at_the_fermi_level_per_eV_per_atom": 0.57, "mean_states_per_eV_per_atom_in_ranges_from_the_fermi_level": {"−1.5 to 0 eV": 0.62, "−0.3 to 0 eV": 0.63, "0 to 0.3 eV": 0.51, "0 to 1.5 eV": 0.42}, "shares_at_the_fermi_level_percent": {"Ge 4p": 35, "La 5d": 26, "Rh 4d": 16, "Pd 4d": 12, "La 4f": 3, "Ge 4s": 3, "the rest": 6}, "states_at_the_fermi_level_per_eV_per_atom_of_its_element": {"La 5d": 0.72, "La 4f": 0.08, "Rh 4d": 0.46, "Pd 4d": 0.35, "Ge 4s": 0.037, "Ge 4p": 0.49}}, "structure": {"origin_choice": 2, "cell": {"a": 4.395, "c": 9.884}, "sites": [["La", "2c", 0.25, 0.25, 0.2562], ["Rh", "2c", 0.25, 0.25, 0.621], ["Pd", "2a", 0.75, 0.25, 0], ["Ge", "2b", 0.75, 0.25, 0.5], ["Ge", "2c", 0.25, 0.25, 0.8674]], "relaxed_in": "r²SCAN", "starting_structure": "a calculated one from the Alexandria database"}, "ground_state": {"method": "r²SCAN", "program": "our DFT code", "energy_above_hull_meV_per_atom": 15, "magnetic_order": "none"}, "notes_on_the_results": {"notes": ["Within 1.5 eV of the Fermi level the density of states, per eV and atom and averaged over about 0.1 eV, is highest (0.86) at −0.55 eV. It stays above half of that from −1.28 to +0.68 eV. Within 1.5 eV of the Fermi level it is lowest (0.33) at +0.90 eV.", "The remaining notes are on the crystal's structure and ground state.", "Another structure of this formula, one from the Materials Project in space group P4/nmm too but with its atoms arranged differently, lies 12 meV per atom below the crystal."]}, "run_times": {"this_property": ["Our DFT code, r²SCAN single point with density of states (10 atoms, 256 k-points, 1,575-point k-mesh for the density of states): 16 s on 16 vCPUs (AMD EPYC)."]}}